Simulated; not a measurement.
{"formula": "Cr2P", "space_group": "P-62m", "property": "Bader charges", "method": {"name": "r²SCAN, with Bader's analysis of the density", "program": "our DFT code", "known_error": "In our tests on over 100 crystals, our DFT code's and VASP's mean charges of an element differed by 0.01 e in the median, and by about 0.3 e at most, in perchlorates, where our DFT code's match a calculation with all the electrons."}, "notes": ["Sites are numbered by element in the order of the structure's list, and are given only where an element's atoms differ by 0.05 e or more.", "A Bader charge is not an oxidation state: in a salt it's usually smaller, and in an alloy it also counts how the atoms share the space.", "Our own script averages the atoms' charges, and gives any maximum of the density on a bond between two like atoms of a non-metal or metalloid to those atoms.", "Electrons between the atoms, as in an electride, count as an atom's unless the density has a maximum there.", "The remaining notes are on the crystal's structure and ground state.", "r²SCAN can give a metal moments that are too large, or that the real one lacks, and can choose the wrong order.", "r²SCAN's large moments on Cr made several metals' volumes over 5% too large in our tests."], "caution": "The crystal's structure or ground state is in some doubt; see the notes after the results.", "structure": {"cell": {"a": 6.233, "c": 3.529}, "sites": [["Cr", "3f", 0.3976, 0, 0], ["Cr", "3g", 0.7491, 0, 0.5], ["P", "1a", 0, 0, 0], ["P", "2d", "1/3", "2/3", 0.5]], "relaxed_in": "r²SCAN", "starting_structure": "a measured one from the Crystallography Open Database"}, "values": {"mean_charges_e": {"Cr": 0.75, "P": -1.5}, "charges_of_unlike_sites_e": {"Cr1": 0.85, "Cr2": 0.64, "P1": -1.57, "P2": -1.46}, "mean_basin_volumes_Å3": {"Cr": 10.9, "P": 17.7}}, "ground_state": {"method": "r²SCAN", "program": "our DFT code", "energy_above_hull_meV_per_atom": 0, "magnetic_order": "ferrimagnetic"}, "notes_on_the_results": {"notes": ["The remaining notes are on the crystal's structure and ground state.", "The crystal's relaxation moved far from the starting structure.", "Its volume ends 9% larger than in the measured structure from which it began, which is beyond the usual error.", "The crystal's relaxation began in space group Imm2 with 18 atoms in the primitive cell, and ended within 0.03 Å of the higher symmetry of space group P-62m."]}, "run_times": {"this_property": ["Our DFT code, r²SCAN single point with Bader charges (18 atoms, 384 k-points, spin-polarised): 81 s on 16 vCPUs (AMD EPYC)."]}}